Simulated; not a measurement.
{"formula": "ScHfSi4", "space_group": "Amm2", "property": "plasma frequency and Fermi velocity", "method": {"name": "r²SCAN", "program": "The DFT code and BoltzTraP2 26.3.1", "known_error": "In our tests on 28 metals, its plasma frequencies missed the measured ones by 13% in the median and were mostly too high, most of all in the magnets Fe and FeSn, at 1.7 and 2.6 times the measured."}, "notes": ["BoltzTraP2 interpolated the bands from 908 irreducible k-points. The sums over the Fermi surface are at 300 K, without spin–orbit coupling. The plasma frequency is Drude's, unscreened. All electrons are taken to have one mean free path λ, which isn't calculated. Correlations that make electrons heavier are left out."], "structure": {"cell": {"a": 3.647, "b": 3.69, "c": 14.686}, "sites": [["Sc", "2a", 0, 0, 0], ["Hf", "2b", 0.5, 0, 0.2089], ["Si", "2a", 0, 0, 0.3534], ["Si", "2a", 0, 0, 0.6556], ["Si", "2b", 0.5, 0, 0.5527], ["Si", "2b", 0.5, 0, 0.8528]], "relaxed_in": "r²SCAN", "starting_structure": "a calculated one from the Open Quantum Materials Database"}, "values": {"plasma_frequency_eV": 4.32, "rms_fermi_velocity_1e5_m_per_s": 6.87, "resistivity_times_mean_free_path_1e-16_ohm_m2": 19.2, "lowest_plasma_frequency_eV": 2.91, "highest_plasma_frequency_eV": 5.16, "resistivity_times_mean_free_path_along_best_axis_1e-16_ohm_m2": 14.1, "resistivity_times_mean_free_path_along_worst_axis_1e-16_ohm_m2": 35.7}, "ground_state": {"method": "r²SCAN", "program": "dft", "energy_above_hull_meV_per_atom": 22, "magnetic_order": "none"}, "notes_on_the_results": {"notes": ["The plasma frequency is 5.16 eV along b, 4.58 along a and 2.91 along c, with a root mean square of 4.32. On their own k-mesh, these sums have 0.25 states per eV and atom at the Fermi level.", "The resistivity times λ is 14.1 × 10⁻¹⁶ Ω m² along b, 17.4 along a and 35.7 along c, with a harmonic mean of 19.2."]}, "run_times": {"this_property": ["r²SCAN single point with band energies, 3 runs (6 atoms, 448 k-points): from 22 s (bands at 152 k-points) to 29 s (bands at 320 k-points) on 4 vCPUs (AMD EPYC), summing to 74 s.", "r²SCAN single point with band energies, 2 runs (6 atoms, 448 k-points): 14 s (bands at 335 k-points) and 16 s (bands at 908 k-points) on 16 vCPUs (AMD EPYC).", "BoltzTraP2, band interpolation and Boltzmann transport, 3 runs (6 atoms): from 6 s (3 bands, 152 irreducible k-points) to 9 s (4 bands, 908 irreducible k-points) on 4 vCPUs (Intel Xeon), summing to 23 s.", "Together these used 14 vCPU-minutes."]}}